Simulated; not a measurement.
{"formula": "Mn5Ru6Ge", "space_group": "Cmmm", "property": "orbital make-up of the electronic states", "method": {"name": "r²SCAN, with Löwdin's projections of the states", "program": "our DFT code", "known_error": "In our tests on 61 crystals, our DFT code and VASP agreed within 0.05 eV on a centre and 1 point on a share nine times in ten, but another choice of orbitals often changes a share by 10 to 60% of itself, and typically moves a centre by 0.1 eV, or by 0.3 for an early metal's d and 0.7 for a metal's p."}, "notes": ["Our DFT code projects the states on free atoms' orbitals, made orthogonal by Löwdin's method, and our own script averages over energy, so counts and shares are approximate.", "A shell's centre is the mean energy of the middle 80% of its filled states, over all its element's atoms, and its marks are the means around their 10% and 90% points. Its count includes its share of the bonds, so a formally empty shell has one too.", "Energies are from the Fermi level, and states are counted down to −12 eV, or −17 for Ge 4s and Ge 4p. A shell may have gaps between its marks, so its centre is a mean and needn't be a level. Weight in a distant band can pull a mark far out, and the centre too.", "Densities of states are of both spins, and are converged to about 5%, except beside narrow peaks and in dips. Those at the Fermi level are averaged over about 0.1 eV, so beside a steep edge they take in its tail.", "The rest of the states lies in shells that aren't named, such as most elements' outer s, or in no orbital, as between the atoms. Most metals' empty p shells aren't projected on, so their neighbours' counts and shares take in part of that weight.", "The remaining notes are on the crystal's structure and ground state.", "r²SCAN can give a metal moments that are too large, or that the real one lacks, and can choose the wrong order.", "r²SCAN's large moments on Mn made several metals' volumes over 5% too large in our tests."], "structure": {"cell": {"a": 4.233, "b": 12.693, "c": 5.981}, "sites": [["Mn", "2a", 0, 0, 0], ["Mn", "4i", 0, 0.3323, 0], ["Mn", "4j", 0, 0.3318, 0.5], ["Ru", "4l", 0, 0.5, 0.2499], ["Ru", "8n", 0, 0.1657, 0.25], ["Ge", "2d", 0, 0, 0.5]], "relaxed_in": "r²SCAN", "starting_structure": "a calculated one from the Alexandria database"}, "values": {"filled_shells": {"Mn 3d": {"electrons_per_atom": 5.5, "centre_eV": -2.82, "lower_mark_eV": -4.8, "upper_mark_eV": -0.9}, "Ru 4d": {"electrons_per_atom": 7.4, "centre_eV": -2.73, "lower_mark_eV": -4.9, "upper_mark_eV": -0.8}, "Ge 4s": {"electrons_per_atom": 1.4, "centre_eV": -9.69, "lower_mark_eV": -10.6, "upper_mark_eV": -3.3}, "Ge 4p": {"electrons_per_atom": 2.9, "centre_eV": -4.36, "lower_mark_eV": -6.3, "upper_mark_eV": -1.1}}, "states_at_the_fermi_level_per_eV_per_atom": 0.47, "mean_states_per_eV_per_atom_in_ranges_from_the_fermi_level": {"−1.5 to 0 eV": 1.1, "−0.3 to 0 eV": 0.54, "0 to 0.3 eV": 0.5, "0 to 1.5 eV": 0.65}, "shares_at_the_fermi_level_percent": {"Ru 4d": 60, "Mn 3d": 25, "Ge 4p": 2, "the rest": 12}, "states_at_the_fermi_level_per_eV_per_atom_of_its_element": {"Mn 3d": 0.28, "Ru 4d": 0.57, "Ge 4s": 0.018, "Ge 4p": 0.13}}, "ground_state": {"method": "r²SCAN", "program": "our DFT code", "energy_above_hull_meV_per_atom": 4, "magnetic_order": "ferromagnetic"}, "notes_on_the_results": {"notes": ["Within 1.5 eV of the Fermi level the density of states, per eV and atom and averaged over about 0.1 eV, is highest (1.69) at the lower end of that range. Within 1.5 eV of the Fermi level it is lowest (0.41) at +1.10 eV."]}, "run_times": {"this_property": ["Our DFT code, r²SCAN single point with density of states (12 atoms, 486 k-points, 2,816-point k-mesh for the density of states, spin-polarised): 3.2 min on 16 vCPUs (Intel Xeon)."]}}